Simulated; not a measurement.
{"film": "amorphous In–Ga–Zn oxide (In:Ga:Zn = 4:1:1)", "defect": "two H in an oxygen vacancy", "method": "Plane-wave PAW DFT in VASP 6.6.1, with the potentials In_d, Ga_d_GW, Zn, O and H, at 450 eV, in a periodic amorphous cell of about 72 metal atoms, made self-consistent at the one k-point (¼, ¼, ¼). Each run begins with a rough one in PBEsol, which in a charged cell gives a BRMIX warning, as it starts from neutral atoms. Every run is a single point at a structure that r²SCAN relaxed in our DFT code, in a cell that a learned potential had quenched. A defect's structure is a minimum from a search about one site. It needn't be the lowest there, nor its charge the stable one. The cell has one defect for about 100 O, and a uniform background cancels any charge. Its O are matched to the perfect film's by the least movement, which also names any vacant site, and a distance from the defect is from the nearest of that site and its H. r²SCAN and LAK are meta-GGAs, and HSE06 is a screened hybrid. A quadrupole coupling, as NMR sees it, is C_Q = eQV_zz/h, where V_zz is the largest principal value in size of the electric field gradient at the nucleus, with the atoms at rest and no spin. η is that tensor's asymmetry, from 0 to 1, and near 1 the sign of C_Q means little. Q is 2.85783 for ²H, −25.58 for ¹⁷O, 772 for ¹¹⁵In, 107 for ⁷¹Ga and 122 for ⁶⁷Zn, in mb (Pyykkö, Mol. Phys. 116, 1328, 2018), the last good to 8%. The cores are frozen, so their polarisation is left out. The atoms described are any H, any hydroxyl's O, the nearest metal to any H on metal and, where electrons are trapped, the nearby metal or pair of metals whose spheres gain most s electrons in r²SCAN. Beside an H, those must also match the metals that hold the electrons in our DFT code. If that leaves no O or no metal, the most changed one is added, which is that within 4 Å whose 1s level the defect moves most, up or down. In, Ga and Zn count as bonded to O within 2.65, 2.35 and 2.5 Å, and to H within 2.45, 2.2 and 2.25, and H to O within 1.3.", "film's_making": "The film is modelled by 7 cubic, periodic and stoichiometric cells of 174 atoms, with no surface and no hydrogen of their own. A learned potential cooled each from a melt, at 10 K/ps from 1,900 to 700 K, at no pressure. 1 more of this film's cells was dropped for beginning to crystallise. r²SCAN relaxed the cells to zero pressure, though a cube keeps a shear stress of about 1 GPa, and aged them: it put a vacancy (neutral, and +2) or a proton at each O, or a hydride beside each metal atom, relaxed, undid that and relaxed again, and kept any form that was over 0.04 eV lower with no O–O or metal–metal bond. A wider search can still find lower ones. A sputtered or ALD film isn't made so, and its structure may differ.", "known_errors": "Against PySCF's r²SCAN with all electrons in 11 small molecules, the gradients at In, Ga and Zn were on average 10 to 12% too small with the usual potentials, and 2 to 4% with semicore ones, which free the next s and p shells. With either they were about 4% too small at O, and 3% too large at H. In four cells of amorphous InGaZnO₄, semicore potentials raised In's by 10%, Ga's by 9% and Zn's by 4%. No value here is corrected for that. In five defects' cells with the usual potentials, a cutoff of 600 eV or four k-points moved an element's in r²SCAN by under 1% on average. No larger cell was tried, and no second code has repeated a film.", "lab_check": "Against seven measured couplings of Zn, Ga and O in crystalline oxides and hydroxides, r²SCAN's median miss was 20%, which misses our bar of 15%, LAK's 20% and HSE06's 18%. r²SCAN's were 20 to 26% too small at three Ga, 43% at the one Zn, and up to 17% too large at three O. With semicore potentials, which we tried afterwards, its median miss was 18%. We found none at In or H, or in a film.", "series": "Quadrupole couplings: pairs of H in oxygen vacancies in amorphous In–Ga–Zn oxide (In:Ga:Zn = 4:1:1)", "cell": {"name": "cell 1, site 98", "atoms_with_no_defect": "In48 Ga12 Zn12 O102", "side_Å": 13.16, "film's_density_g/cm³": 6.37}, "charge": "+2", "hydrogen_is": "one H on metal and a hydroxyl", "metals_about_the_vacant_site_in_the_perfect_film": "In4", "atoms_within_4_Å_of_the_defect_or_described_below,_by_their_numbers_in_this_cell,_xyz_in_Å": "the vacant site: 0.08 0.18 -0.20; H 173: 0.00 0.00 0.00; H 174: -1.72 2.36 3.16; O 129: -1.83 1.61 2.56; In 7: -1.20 -1.36 0.42; In 0: 2.03 -0.42 -0.89; In 23: 0.45 0.90 1.97; O 145: -0.89 3.63 4.99; O 105: 2.21 0.08 1.09; O 153: 0.77 0.13 -2.58; In 34: -2.28 -0.15 3.90; In 29: -0.87 1.66 -2.28; O 123: -0.60 -0.89 2.52; O 164: 0.78 1.50 3.95; In 21: -3.09 2.06 0.76; O 149: -1.27 2.62 -0.42; O 111: -2.78 -0.05 0.35; In 38: 0.83 3.61 3.71; O 135: -1.51 -1.83 -1.83; O 165: -3.90 4.21 4.10; O 132: -0.42 5.00 2.47; O 116: 1.35 -2.34 -1.38; O 103: -3.10 4.31 1.08; O 167: 0.97 2.83 1.53; In 16: -3.84 2.79 5.52; In 33: -2.50 5.46 2.88; O 152: -4.18 0.88 4.65; O 85: -1.39 0.42 5.75; O 168: -0.86 -3.36 0.73; In 35: 0.13 -1.90 -3.13; In 47: -0.54 2.21 6.57; In 37: -0.17 4.24 0.42; O 84: -5.03 1.69 1.48; O 154: -2.64 0.73 -2.80; In 39: -3.56 -0.53 -1.47; O 172: 0.67 2.92 -2.93", "about_this_form": ["The film doesn't go back once this defect is undone, so its changes include a lasting rearrangement."], "nuclei": [{"nucleus": "²H of atom 173", "is": "an H on metal", "neighbours_(and_how_many_O_each_metal_has)": "In at 1.86 Å (4 O), In at 2.21 Å (5 O), In at 2.26 Å (4 O); nearest O at 2.46 and 2.70 Å", "C_Q_MHz": {"r²SCAN": 0.035, "LAK": 0.036, "HSE06": 0.036}, "η": {"r²SCAN": 0.51, "LAK": 0.52, "HSE06": 0.52}}, {"nucleus": "²H of atom 174", "is": "a hydroxyl's H", "neighbours_(and_how_many_O_each_metal_has)": "nearest O at 0.972 and 2.37 Å; its O has In at 2.24 Å (6 O), In at 2.25 Å (6 O), In at 2.46 Å (5 O)", "C_Q_MHz": {"r²SCAN": 0.283, "LAK": 0.284, "HSE06": 0.284}, "η": {"r²SCAN": 0.02, "LAK": 0.02, "HSE06": 0.02}}, {"nucleus": "¹⁷O of atom 129", "is": "a hydroxyl's O", "neighbours_(and_how_many_O_each_metal_has)": "In at 2.24 Å (6 O), In at 2.25 Å (6 O), In at 2.46 Å (5 O); H at 0.972 Å", "from_the_defect_Å": 0.97, "in_the_perfect_film": "In at 2.13 Å (6 O), In at 2.14 Å (6 O), In at 2.21 Å (6 O)", "moved_from_there_Å": 0.42, "in_the_perfect_film_in_r²SCAN": {"C_Q_MHz": 3.47, "η": 0.65}, "C_Q_MHz": {"r²SCAN": -6.13, "LAK": -6.43, "HSE06": -6.11}, "η": {"r²SCAN": 0.43, "LAK": 0.38, "HSE06": 0.46}}, {"nucleus": "¹¹⁵In of atom 7", "is": "the nearest metal to an H on metal", "neighbours": "O at 2.05, 2.05, 2.23 and 2.32 Å; H at 1.86 Å; nearest metal In at 3.14 Å", "from_the_defect_Å": 1.86, "in_the_perfect_film": "O at 2.06, 2.07, 2.12, 2.21 and 2.21 Å; nearest metal In at 3.15 Å", "moved_from_there_Å": 0.12, "in_the_perfect_film_in_r²SCAN": {"C_Q_MHz": -251, "η": 0.35}, "C_Q_MHz": {"r²SCAN": -281, "LAK": -277, "HSE06": -296}, "η": {"r²SCAN": 0.41, "LAK": 0.42, "HSE06": 0.42}}], "other_atoms_within_4_Å": {"columns": "the atom (and its neighbours), its distance from the defect in Å, C_Q in MHz in the perfect film in r²SCAN, the same here in r²SCAN, LAK and HSE06, and η here in r²SCAN", "rows": ["In 0 (4 O and 1 H, was 5 O) 2.16 282 258 252 275 0.55", "In 23 (5 O and 1 H, was 5 O) 2.21 230 284 280 297 0.54", "O 145 (In3, was In4) 2.37 2.42 2.81 2.56 3.00 0.25", "O 105 (In3) 2.46 4.76 5.45 4.96 5.78 0.52", "O 153 (In3Ga) 2.48 1.64 -1.66 -1.60 -1.73 0.68", "In 34 (6 O) 2.68 169 -180 -180 -191 0.36", "In 29 (6 O, was 5 O) 2.73 -87 332 329 349 0.66", "O 123 (In4) 2.74 -1.53 -1.31 -1.23 -1.41 0.45", "O 164 (In3) 2.76 5.46 4.55 4.21 4.80 0.27", "In 21 (6 O) 2.78 126 114 114 121 0.31", "O 149 (In4) 2.80 2.61 3.93 3.70 4.10 0.92", "O 111 (In3) 2.80 5.60 5.46 5.06 5.75 0.45", "In 38 (5 O) 2.90 282 287 284 302 0.96", "O 135 (In3Ga, was In2Ga) 3.00 4.92 4.09 3.86 4.25 0.65", "O 165 (In3) 3.01 5.74 6.02 5.56 6.37 0.22", "O 132 (In4) 3.02 -0.78 1.06 1.06 1.04 0.80", "O 116 (In3) 3.03 4.42 4.98 4.67 5.20 0.32", "O 103 (In3Zn) 3.17 2.59 2.71 2.52 2.82 0.56", "O 167 (In4) 3.18 2.08 -2.47 -2.25 -2.63 0.79", "In 16 (4 O, was 6 O) 3.20 -139 -325 -322 -343 0.86", "In 33 (6 O) 3.21 -165 162 160 170 0.94", "O 152 (In4) 3.24 3.56 2.77 2.53 2.98 0.78", "O 85 (In3, was In4) 3.25 5.53 4.46 4.13 4.74 0.47", "O 168 (In2Ga) 3.55 5.74 5.58 5.25 5.79 0.24", "In 35 (5 O) 3.59 266 205 202 213 0.22", "In 47 (6 O) 3.61 161 180 179 190 0.52", "In 37 (5 O) 3.67 175 -188 -185 -196 0.62", "O 84 (In3) 3.77 5.06 5.23 4.73 5.59 0.26", "O 154 (In3) 3.80 6.51 5.62 5.20 5.89 0.26", "In 39 (5 O, was 4 O) 3.89 210 139 137 145 0.46", "O 172 (In2Ga) 3.91 4.95 3.73 3.47 3.96 0.53"]}, "run_times": ["r²SCAN ground state, with core levels and field gradients, in VASP, 2 runs (174 to 175 atoms): 475 to 679 s each on 16 vCPUs (AMD EPYC, Intel Xeon).", "LAK ground state, with core levels and field gradients, in VASP (175 atoms): 910 s on 16 vCPUs (AMD EPYC).", "HSE06 ground state, with core levels and field gradients, in VASP (175 atoms): 4,122 s on 16 vCPUs (AMD EPYC)."]}